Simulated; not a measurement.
{"formula": "Cs3Pb2Br7", "space_group": "I4/mmm", "property": "Bader charges", "method": {"name": "r²SCAN+rVV10, with Bader's analysis of the density", "program": "our DFT code", "known_error": "In our tests on over 100 crystals, our DFT code's and VASP's mean charges of an element differed by 0.01 e in the median, and by about 0.3 e at most, in perchlorates, where our DFT code's match a calculation with all the electrons."}, "notes": ["Sites are numbered by element in the order of the structure's list, and are given only where an element's atoms differ by 0.05 e or more.", "A Bader charge is not an oxidation state: in a salt it's usually smaller, and in an alloy it also counts how the atoms share the space.", "Our own script averages the atoms' charges, and gives any maximum of the density on a bond between two like atoms of a non-metal or metalloid to those atoms.", "The values leave out spin–orbit coupling.", "The remaining notes are on the crystal's structure and ground state.", "Without spin–orbit coupling, the gap in r²SCAN+rVV10 of a halide of Tl or Pb is typically about 10% too narrow.", "With spin–orbit coupling a gap in r²SCAN+rVV10 is usually too narrow, so it needn't be nearer the real one than the gap without."], "structure": {"cell": {"a": 5.862, "c": 29.449}, "sites": [["Cs", "2a", 0, 0, 0], ["Cs", "4e", 0, 0, 0.1788], ["Pb", "4e", 0, 0, 0.3983], ["Br", "2b", 0, 0, 0.5], ["Br", "4e", 0, 0, 0.2985], ["Br", "8g", 0, 0.5, 0.0954]], "relaxed_in": "r²SCAN+rVV10", "starting_structure": "a calculated one from the Alexandria database"}, "values": {"mean_charges_e": {"Cs": 0.88, "Pb": 1.17, "Br": -0.71}, "charges_of_unlike_sites_e": {"Br1": -0.71, "Br2": -0.75, "Br3": -0.69}, "mean_basin_volumes_Å3": {"Cs": 42.9, "Pb": 23.7, "Br": 43.7}}, "ground_state": {"method": "r²SCAN+rVV10", "program": "our DFT code", "energy_above_hull_meV_per_atom": 31, "magnetic_order": "none"}, "notes_on_the_results": {"notes": ["The basins leave out 5% of the cell, where the density is under 0.001 electrons per bohr³."]}, "run_times": {"this_property": ["Our DFT code, r²SCAN+rVV10 single point with Bader charges (12 atoms, 100 k-points): 58 s on 4 vCPUs (Intel Xeon)."]}}